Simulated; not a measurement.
{"formula": "KReCl6", "space_group": "F-43m", "property": "band gap", "method": {"name": "HSE06, without phonons or spin–orbit coupling", "program": "dft", "known_error": "In our one test on a magnet of a 4d or 5d metal HSE06's gap was about 2 eV wider than the measured one, and in 44 magnetic insulators of 3d metals it missed by 0.7 eV on average."}, "notes": ["The least direct gap is taken within one spin.", "HSE06 with spin–orbit coupling isn't set up here for magnets.", "Spin–orbit coupling, which is left out, may change this gap.", "The remaining notes are on the crystal's structure and ground state.", "Without a U, r²SCAN+rVV10 can turn an insulating oxide or halide with moments into a metal.", "The magnetic orders were compared without spin–orbit coupling, which is strong on Re, and can change which is lowest.", "r²SCAN+rVV10 can give a metal moments that are too large, or that the real one lacks, and can choose the wrong order."], "caution": "Some of these results are doubtful; see the notes after them.", "values": {"band_gap_eV": 0.59, "gap_type": "indirect", "valence_top_at": "X", "conduction_bottom_at": "Γ", "least_direct_gap_eV": 1.16, "least_direct_gap_at": "X", "band_gap_with_spin_orbit_eV": null}, "structure": {"cell": {"a": 9.593}, "sites": [["K", "4a", 0, 0, 0], ["Re", "4c", 0.25, 0.25, 0.25], ["Cl", "24g", 0.0087, 0.25, 0.25]], "relaxed_in": "r²SCAN+rVV10", "starting_structure": "a calculated one, made by putting other elements into a structure from the Materials Project or the Crystallography Open Database and relaxing it with the learned potential PET-OMat"}, "ground_state": {"method": "r²SCAN+rVV10", "program": "dft", "energy_above_hull_meV_per_atom": 27, "band_gap_eV": 0.0, "band_gap_with_spin_orbit_eV": 0.0, "magnetic_order": "ferromagnetic"}, "notes_on_the_results": {"notes": ["Both edges belong to the majority spin.", "HSE06's state is the lower of two that were found with the d or f orbitals filled differently, by 28 meV per atom.", "The structure was relaxed as a metal's, since r²SCAN+rVV10 leaves it no gap.", "The remaining notes are on the crystal's structure and ground state.", "Another structure of this formula, one from OQMD in space group C2/c, lies 27 meV per atom below the crystal.", "The Re ions lie on a symmetry axis and, by a rough count from the net moment, may have their d level partly filled. Uniform strains that split it led to no clearly lower state, but no run started from a Jahn–Teller distortion that alternates from ion to ion. So r²SCAN+rVV10 could have missed a gap that needs such a distortion, or an order of the orbitals or charges."]}, "run_times": {"this_property": ["HSE06 single point with band energies, 2 runs (8 atoms, 4×4×4 k-mesh, bands at 1 k-point, spin-polarised): 16 to 28 s each on 16 vCPUs.", "PBEsol+U single point, 2 runs (8 atoms, 16 k-points, spin-polarised): 5 to 11 s each on 4 vCPUs (Intel Xeon).", "PBEsol+U search for the lowest filling of the orbitals (8 atoms, 16 k-points, spin-polarised, light settings): 41 s on 4 vCPUs (Intel Xeon).", "PBEsol+U single point, 2 runs (8 atoms, 16 k-points, spin-polarised): 6 to 7 s each on 4 vCPUs (Intel Xeon).", "Together these used 16 vCPU-minutes."]}}